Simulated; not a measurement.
{"formula": "(O2)Sb(Cl2)F6", "space_group": "P-1", "property": "band gap", "method": {"name": "HSE06, without phonons or spin–orbit coupling, but for the values that name the coupling", "program": "dft"}, "notes": ["That is with the moments along c, and is only an estimate, since a magnet's band edges may be other states in the two methods.", "Coordinates of k are in the reciprocal axes of the conventional cell.", "The remaining notes are on the crystal's structure and ground state.", "r²SCAN+rVV10 can choose the wrong magnetic order, or give one to a crystal that really has none."], "caution": "The crystal's structure or ground state is in some doubt; see the notes after the results.", "structure": {"cell": {"a": 5.139, "b": 6.471, "c": 11.25, "alpha": 74.79, "beta": 80.46, "gamma": 82.63}, "sites": [["Sb", "1a", 0, 0, 0], ["Sb", "1g", 0, 0.5, 0.5], ["Cl", "2i", 0.3725, 0.2993, 0.175], ["Cl", "2i", 0.3888, 0.5403, 0.775], ["O", "2i", 0.2873, 0.9063, 0.6403], ["O", "2i", 0.4313, -0.002, 0.6739], ["F", "2i", 0.0749, 0.0459, 0.1513], ["F", "2i", 0.0754, 0.3951, 0.6668], ["F", "2i", 0.1616, 0.7161, 0.0389], ["F", "2i", 0.2079, 0.2606, 0.4558], ["F", "2i", 0.296, 0.6624, 0.4584], ["F", "2i", 0.3244, 0.1026, 0.9145]], "relaxed_in": "r²SCAN+rVV10", "starting_structure": "a calculated one from the Materials Cloud three-dimensional crystals database, as copied in the data set Massive Atomic Diversity"}, "values": {"band_gap_eV": 2.09, "gap_type": "indirect, but nearly direct", "valence_top_at": "zone-boundary point k = (0.5, 0, 0.5)", "conduction_bottom_at": "Γ", "least_direct_gap_eV": 2.1, "least_direct_gap_at": "zone-boundary point k = (0.5, 0, 0)", "band_gap_with_spin_orbit_eV": 2.09, "sizes_of_the_largest_moments_within_atomic_spheres_μB": {"O": 0.39, "Cl": 0.13}}, "ground_state": {"method": "r²SCAN+rVV10", "program": "dft", "energy_above_hull_meV_per_atom": 0, "band_gap_eV": 1.08, "band_gap_with_spin_orbit_eV": 1.08, "magnetic_order": "antiferromagnetic", "kind_of_order_is_decided_in_this_method": false}, "notes_on_the_results": {"notes": ["Spin–orbit coupling doesn't change the gap in r²SCAN+rVV10 on this structure, and so is taken not to change HSE06's.", "The remaining notes are on the crystal's structure and ground state.", "The magnetic order is undecided, since the lowest states are too close to rank with confidence."]}, "run_times": {"this_property": ["HSE06 single point with band energies (22 atoms, 24 k-points, bands at 4 k-points, spin-polarised): 82 s on 16 vCPUs (AMD EPYC)."]}}